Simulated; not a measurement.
{"formula": "RbCaAsO4", "space_group": "Cmcm", "property": "refractive index and optical absorption", "method": {"name": "r²SCAN by independent particles, moved to HSE06's gap, without excitons, local fields, phonons or spin–orbit coupling", "program": "dft", "known_error": "In our tests on 54 crystals with direct gaps over 1.2 eV, it missed the refractive index measured below the gap by 3% on average, while Abbe numbers were about a quarter too high, and absorption near the edge was often only half the measured."}, "notes": ["The remaining notes are on the crystal's structure and ground state.", "The gap in r²SCAN is typically 20 to 30% too narrow, by our tests."], "values": {"refractive_index_at_long_wavelengths": 1.68, "electronic_permittivity": 2.83, "refractive_index_at_589_nm": 1.7, "refractive_index_at_589_nm_by_polarisation": {"along a": 1.69, "along b": 1.73, "along c": 1.69}, "birefringence_at_long_wavelengths": 0.037, "birefringence_at_589_nm": 0.038, "abbe_number": 55, "onset_of_direct_absorption_at_1_per_μm_eV": 6.15, "onset_above_band_gap_eV": 0.59, "onset_of_direct_absorption_at_10_per_μm_eV": 6.78, "direct_absorption_at_589_nm_per_μm": 0, "efficiency_of_an_ideal_solar_cell_0.5_μm_thick_by_direct_absorption_percent": 0.0}, "structure": {"cell": {"a": 5.822, "b": 9.82, "c": 7.715}, "sites": [["Rb", "4c", 0, 0.3225, 0.25], ["Ca", "4a", 0, 0, 0], ["As", "4c", 0, 0.6715, 0.25], ["O", "8f", 0, 0.2238, 0.578], ["O", "8g", 0.2385, 0.5686, 0.25]], "relaxed_in": "r²SCAN", "starting_structure": "a calculated one, made by putting other elements into a structure from the Materials Project or the Crystallography Open Database and relaxing it with the learned potential PET-OMat"}, "ground_state": {"method": "r²SCAN", "program": "dft", "energy_above_hull_meV_per_atom": 26, "magnetic_order": "none"}, "notes_on_the_results": {"notes": ["Every transition is moved up by 1.15 eV, which makes the least direct gap 5.56 eV, as in HSE06. That is also its band gap.", "The transition across r²SCAN's least direct gap, at Γ, is weak: its Kane energy 2|p|²/m is 0.25 eV, as a mean over polarisations (0.00 along a, 0.00 along b and 0.74 along c). The first transition at that point whose mean Kane energy is 1 eV or more lies 0.59 eV higher.", "Direct absorption that is under 1 per μm, but can still matter in a thick piece, begins at the least direct gap of 5.56 eV.", "Some polarisation reaches 1 per μm at 5.83 eV, and at 6.40 eV all of them do, a spread of 0.57 eV. By axis, it is first reached at 6.14 eV along a, 6.40 eV along b and 5.83 eV along c.", "Up to 13 eV, the mean ε₂, smoothed by 0.1 eV, has peaks of 3.2 at 8.7 eV, 2.7 at 9.7 eV and 3.5 at 11.3 eV.", "The onsets share the error of HSE06's gap. In our tests on crystals other than halides to which it gave 4 to 6 eV, HSE06 missed 14 measured band gaps by 0.4 eV on average, nearly always too narrow, and 28 edges of absorption by as much, either way."]}, "run_times": {"this_property": ["HSE06 single point with band energies (14 atoms, 24 k-points, bands at 3 k-points): 14 s on 16 vCPUs (Intel Xeon).", "r²SCAN single point with independent-particle optics (14 atoms, 96 k-points, 48-point k-mesh for the optics, 114 bands, k·p interpolation between the k-points): 58 s on 4 vCPUs (Intel Xeon).", "r²SCAN single point with independent-particle optics (14 atoms, 96 k-points, 1 k-point for the optics, 36 empty bands): 12 s on 4 vCPUs (AMD EPYC).", "Together these used 8.4 vCPU-minutes."]}}